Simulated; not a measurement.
{"formula": "LiN3", "space_group": "C2/m", "property": "Raman spectrum", "method": {"name": "harmonic modes at Γ, from force constants, Born charges and Raman tensors by perturbation theory in r²SCAN, with Placzek's formula for a powder's areas at 532 nm and 300 K, off resonance", "program": "The DFT code, with our own scripts for the modes, their symmetries and their areas", "known_error": "In our tests on 40 insulators, half of 110 measured Raman lines were met within 1.4%, and nine in ten within 7%; the line of largest area was the one that is measured strongest in 8 of 10 crystals (whose spectra we took from memory), and no efficiency was set against a measured one."}, "notes": ["Strongest means of largest area. Widths aren't calculated, and a narrow line may stand taller.", "Only a few kinds of bond are examined in naming a mode's motion, so it may also stretch others.", "The remaining notes are on the crystal's structure and ground state.", "r²SCAN makes azides too stable beside N₂. So an azide can seem stable though the real one would release energy by giving off N₂.", "The gap in r²SCAN is typically 20 to 30% too narrow, by our tests."], "caution": "Some of these results are doubtful; see the notes after them.", "structure": {"cell": {"a": 5.541, "b": 3.296, "c": 4.849, "beta": 105.03}, "sites": [["Li", "2a", 0, 0, 0], ["N", "2d", 0, 0.5, 0.5], ["N", "4i", 0.3849, 0, 0.2605]], "relaxed_in": "r²SCAN", "starting_structure": "a calculated one from the Materials Project"}, "values": {"lines_allowed_by_symmetry": 3, "strongest_line_cm-1": 115, "strongest_line_percent_of_area": 45, "strongest_line_efficiency_1e-9_per_cm_per_sr": 410, "total_efficiency_1e-9_per_cm_per_sr": 930, "lines": [{"frequency_cm-1": 115, "symmetry": "Bg", "area_percent_of_strongest": 100, "kinetic_energy_and_motion": "N 100%; turns N₃ groups"}, {"frequency_cm-1": 181, "symmetry": "Ag", "area_percent_of_strongest": 67, "kinetic_energy_and_motion": "N 100%; turns N₃ groups"}, {"frequency_cm-1": 1406, "symmetry": "Ag", "area_percent_of_strongest": 57, "kinetic_energy_and_motion": "N 100%; stretches N–N symmetrically"}], "optical_modes_by_where_symmetry_allows_them": {"Raman": "2Ag + Bg", "infrared": "2Au + 4Bu"}, "mean_electronic_permittivity": 2.76}, "ground_state": {"method": "r²SCAN", "program": "dft", "energy_above_hull_meV_per_atom": 52, "magnetic_order": "none"}, "notes_on_the_results": {"notes": ["The line at 181 cm⁻¹ is 67% as strong as the strongest, so the calculation's error could make them change places.", "In the vibration at 115 cm⁻¹, with the largest move of an atom taken as 0.1 Å, the first-order changes of length include −0.07 to +0.07 Å for Li–N (2.18 to 2.27 Å long, and changing most at 2.27).", "For the three strongest lines, the sites with at least 15% of the kinetic energy are: N2 (100%) in the Bg line at 115 cm⁻¹; N2 (100%) in the Ag line at 181 cm⁻¹; N2 (100%) in the Ag line at 1406 cm⁻¹. An element's sites are numbered in the structure's order.", "A separate calculation of its harmonic spectrum, by frozen waves, found no imaginary mode at its own wavevectors."]}, "run_times": {"this_property": ["r²SCAN DFPT Γ-point phonons, permittivity and Born charges with their ground state (4 atoms, 196 k-points, further k-points of its own for the field's response): 13 s on 4 vCPUs (AMD EPYC).", "r²SCAN DFPT Raman tensors and χ⁽²⁾ with their ground state (4 atoms, 100 k-points, 245-point k-mesh for the density and further k-points of its own for the field's response): 14 s on 16 vCPUs (Intel Xeon).", "Together these used 4.6 vCPU-minutes."]}}